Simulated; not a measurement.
{"material": "amorphous Ge₂₉Sb₁₇Se₃₀Te₂₄", "family": "infrared chalcogenide glasses", "design": {"base": "Se", "second": "Ge", "second_percent": 29, "third": "Sb", "third_percent": 17, "fourth": "Te", "fourth_percent": 24}, "nominal_atomic_percent": {"Ge": 29.0, "Sb": 17.0, "Se": 30.0, "Te": 24.0}, "method": "One cell of this glass, which learned potentials quenched from the melt and DFT then relaxed. One cell's values scatter about the glass's. The melts were cooled under a load, which was chosen to bring six trial glasses near their measured densities. So fast a quench leaves more disorder than a real glass has, and the composition may really crystallise or unmix. VASP then calculated the cells in r²SCAN+rVV10 at one k-point, without spin. A cell counts as relaxed if no force is over 0.15 eV/Å. A learned potential proposes how the ions follow a strain or a field, and directions in which it slides are pinned. That can leave one cell's modulus a fifth too high. The moduli are Voigt's averages, an upper bound. Neighbours are counted within 0.4 Å of the sum of their covalent radii but not across four-membered rings, and their means are over the atoms. The mean bond length averages each kind of bond's median. The formation energy is from the elements' crystals and molecules, whose runs had their own cutoff and k-meshes, with no correction. The electrons' responses are plain r²SCAN's. The spectrum is of independent electrons on a finer mesh, with the empty bands raised by HSE06's shift. Tauc's line is fitted where α is 100,000 to 400,000 per cm. The index is at 1550 nm, from that spectrum alone. The index leaves out the defects' absorption, below the Tauc gap or under 0.25 eV in r²SCAN. A nearly gapless cell's index can be a fifth from the others'.", "check_against_measurements": {"summary": "Against measurements on chalcogenide films and glasses, this method's mean error, and its root-mean-square error in a change, were: density 3% low and 4% (32 cases, and 1 with no value); Young's modulus 14% low and 20% (32 cases); index 7% high and 11% (18 cases); dielectric constant κ 4% high and 24% (8 cases, and 2 with no value); Tauc gap 22% low and 29% (27 cases). Over amorphous materials of all sorts, they were 1% high and 2% for 50 bond lengths, and 1% high and 13% for 53 coordination numbers. Between like materials the Tauc gap did no better than predicting no change. There were too few cases to judge dielectric constant κ. No formation energy or thermal conductivity was compared.", "properties": {"density": {"bar": "met", "least_change_taken_as_resolved": "10%"}, "Young's modulus": {"bar": "missed, with an error in a change of 20%, against a bar of 13% and 44% for predicting no change", "least_change_taken_as_resolved": "22%"}, "refractive index": {"bar": "missed, with an error in a change of 11%, against a bar of 3.5% and 22% for predicting no change", "least_change_taken_as_resolved": "13%"}, "mean bond length": {"bar": "missed, with an error in a change of 2.7% among films, against a bar of 2% and 22% for predicting no change", "least_change_taken_as_resolved": "4%"}, "mean coordination number": {"bar": "missed, with an error in a change of 13% (15% among films), against a bar of 10% and 69% for predicting no change", "least_change_taken_as_resolved": "17%"}}, "failed": {"Tauc gap, between like materials": "an error in a change of 29%, against a bar of 9% and 24% for predicting no change"}}, "atoms_in_the_cell": {"Ge": 30, "Sb": 18, "Se": 31, "Te": 25}, "density_g_per_cm3": 5.227, "youngs_modulus_gpa": 21.459, "mean_coordination": 2.846, "mean_bond_length_angstrom": 2.65, "formation_energy_ev_per_atom": -0.052, "bulk_modulus_gpa": 17.691, "shear_modulus_gpa": 8.267, "failures": [], "structure_from_the_learned_potential": {"cubic_cell_side_angstrom": 14.592, "positions_angstrom": {"Ge": [[8.793, 14.031, 12.326], [11.562, 9.435, 11.044], [7.323, 8.382, 4.672], [1.24, 10.809, 1.541], [1.541, 3.768, 11.389], [6.411, 14.486, 9.39], [10.046, 7.733, 7.583], [7.314, 8.654, 12.122], [9.045, 6.39, 4.928], [4.324, 12.786, 0.594], [5.207, 8.326, 7.601], [14.572, 3.55, 4.858], [13.444, 2.388, 0.639], [9.965, 0.219, 7.464], [10.272, 2.939, 12.715], [12.727, 4.838, 11.976], [9.266, 2.858, 2.187], [6.757, 0.399, 3.621], [1.864, 13.148, 10.776], [6.219, 8.651, 0.818], [9.331, 2.648, 4.784], [9.493, 10.583, 14.014], [6.421, 5.644, 10.203], [10.064, 9.701, 3.129], [14.57, 6.951, 9.555], [13.149, 14.217, 9.268], [13.778, 3.464, 8.788], [14.004, 10.552, 7.91], [4.471, 14.018, 12.329], [2.38, 3.169, 5.252]], "Sb": [[5.637, 1.957, 5.483], [3.83, 7.459, 1.874], [12.909, 8.457, 0.501], [10.36, 0.058, 1.564], [6.994, 12.234, 6.325], [12.932, 13.37, 1.746], [2.661, 13.681, 4.373], [1.756, 4.237, 1.234], [7.363, 5.051, 13.592], [10.788, 11.023, 5.471], [13.053, 5.402, 3.597], [2.851, 2.156, 7.718], [3.35, 9.843, 10.169], [7.736, 2.204, 10.259], [1.782, 7.246, 5.493], [14.42, 10.136, 3.72], [13.168, 1.993, 6.562], [3.071, 6.06, 14.016]], "Se": [[4.643, 0.55, 14.327], [13.828, 9.31, 10.231], [6.012, 10.206, 13.622], [0.358, 6.039, 11.905], [7.989, 1.783, 12.942], [3.494, 10.05, 1.69], [7.201, 1.593, 1.625], [8.075, 7.47, 14.357], [6.563, 13.079, 11.486], [8.337, 13.103, 8.448], [9.651, 4.394, 0.124], [3.376, 1.775, 3.593], [14.374, 5.684, 6.199], [2.999, 7.867, 8.405], [3.132, 12.031, 12.516], [9.782, 9.27, 9.524], [5.298, 7.183, 11.602], [13.435, 1.268, 2.721], [11.347, 10.616, 1.246], [1.5, 4.289, 8.781], [12.174, 12.198, 8.207], [8.485, 9.593, 6.501], [5.029, 8.988, 5.297], [5.404, 3.512, 10.416], [13.952, 2.542, 11.02], [7.617, 9.99, 2.725], [11.719, 1.114, 13.973], [3.235, 0.573, 10.653], [0.982, 2.286, 14.167], [12.948, 4.675, 0.867], [2.189, 11.797, 8.825]], "Te": [[5.969, 10.297, 9.144], [8.848, 5.503, 11.172], [11.024, 11.734, 12.144], [11.153, 4.332, 5.681], [8.84, 13.657, 4.51], [3.788, 5.333, 5.078], [4.649, 14.141, 6.735], [5.213, 12.877, 3.217], [14.053, 13.229, 11.619], [11.384, 7.535, 12.879], [7.532, 4.523, 3.745], [1.749, 13.376, 1.398], [0.842, 7.312, 2.773], [6.742, 6.226, 7.678], [4.567, 4.123, 0.812], [8.08, 2.239, 7.177], [1.965, 10.843, 5.325], [10.806, 1.036, 9.916], [12.175, 5.543, 9.325], [8.419, 12.945, 0.293], [12.332, 8.78, 6.299], [13.042, 12.782, 4.476], [0.902, 0.223, 7.143], [10.385, 7.159, 2.703], [0.229, 10.053, 13.834]]}}, "structure_relaxed_by_dft": {"cubic_cell_side_angstrom": 14.705, "positions_angstrom": {"Ge": [[8.867, 14.038, 12.295], [11.582, 9.395, 11.213], [7.278, 8.375, 4.765], [1.233, 11.07, 1.609], [1.622, 3.871, 11.454], [6.546, 0.017, 9.391], [9.997, 7.737, 7.734], [7.386, 8.494, 12.248], [8.94, 6.275, 5.083], [4.283, 13.122, 0.552], [5.236, 8.469, 7.767], [0.053, 3.639, 4.918], [13.567, 2.559, 0.511], [10.117, 0.082, 7.355], [10.572, 2.965, 12.74], [12.902, 4.693, 12.014], [9.665, 2.181, 1.913], [6.837, 0.383, 3.706], [1.853, 13.178, 10.866], [6.202, 8.657, 0.809], [9.338, 2.708, 4.421], [9.493, 10.496, 14.173], [6.547, 5.634, 10.25], [10.064, 9.548, 3.202], [14.596, 6.967, 9.626], [13.246, 14.025, 9.06], [14.03, 3.527, 8.783], [13.948, 10.412, 7.889], [4.456, 14.234, 12.359], [2.508, 3.473, 5.269]], "Sb": [[5.807, 2.122, 5.497], [3.712, 7.725, 2.009], [12.927, 8.501, 0.597], [10.212, 14.219, 1.951], [6.774, 12.366, 6.556], [13.02, 13.744, 1.565], [2.702, 13.993, 4.517], [1.709, 4.537, 1.246], [7.537, 4.916, 13.623], [10.735, 10.936, 5.532], [13.086, 5.425, 3.639], [3.091, 2.506, 7.72], [3.354, 9.857, 10.435], [8.095, 2.162, 10.202], [1.554, 7.462, 5.594], [14.623, 10.552, 3.924], [13.505, 1.925, 6.661], [3.11, 6.368, 14.221]], "Se": [[4.656, 0.734, 14.318], [13.812, 9.297, 10.293], [6.121, 10.197, 13.706], [0.372, 6.101, 11.957], [8.28, 1.677, 12.894], [3.482, 10.336, 1.774], [7.272, 1.48, 1.662], [8.041, 7.352, 14.544], [6.531, 13.289, 11.498], [8.397, 13.222, 8.501], [9.789, 4.261, 0.072], [3.66, 2.114, 3.671], [14.456, 5.702, 6.298], [3.058, 7.959, 8.583], [3.173, 12.189, 12.656], [9.817, 9.32, 9.666], [5.329, 7.018, 11.719], [13.491, 1.406, 2.609], [11.336, 10.574, 1.375], [1.6, 4.464, 8.815], [12.083, 11.976, 8.198], [8.53, 9.636, 6.595], [5.07, 9.212, 5.487], [5.739, 3.391, 10.258], [14.17, 2.571, 10.993], [7.617, 9.916, 2.768], [12.178, 1.31, 13.773], [3.122, 0.549, 10.682], [1.062, 2.578, 14.254], [13.054, 4.83, 0.93], [2.197, 11.731, 8.996]], "Te": [[5.986, 10.318, 9.458], [8.946, 5.612, 11.236], [11.136, 11.651, 12.386], [11.208, 4.247, 5.559], [8.695, 13.435, 4.62], [3.745, 5.784, 5.241], [4.614, 14.342, 6.851], [5.112, 13.13, 3.217], [14.114, 13.333, 11.542], [11.444, 7.53, 13.078], [7.404, 4.466, 3.764], [1.688, 13.633, 1.316], [0.828, 7.516, 2.832], [6.792, 6.367, 7.736], [4.542, 4.475, 1.068], [8.433, 2.237, 7.09], [2.108, 11.293, 5.468], [11.087, 0.778, 9.828], [12.244, 5.444, 9.393], [8.419, 12.935, 0.202], [12.301, 8.685, 6.29], [13.174, 13.012, 4.327], [1.069, 0.497, 7.634], [10.263, 6.981, 2.777], [0.139, 10.142, 14.092]]}}, "run_times": ["melt and quench on a learned NEP in LAMMPS, and an anneal on PET-MAD-S 1.6, 6 runs (96 to 104 atoms): 1,001 to 1,890 s each on 4 vCPUs (AMD EPYC).", "r²SCAN+rVV10 relaxation in VASP, 6 runs (96 to 104 atoms): 545 to 997 s each on 16 vCPUs (AMD EPYC).", "r²SCAN response to a field in VASP, 4 runs (96 to 104 atoms): 1,821 to 3,554 s each on 16 vCPUs (AMD EPYC).", "r²SCAN+rVV10 force constants in VASP, 4 runs (96 to 104 atoms): 467 to 768 s each on 16 vCPUs (AMD EPYC, Intel Xeon).", "r²SCAN+rVV10 elastic constants in VASP, 6 runs (96 to 104 atoms): 756 to 1,516 s each on 16 vCPUs (AMD EPYC, Intel Xeon).", "HSE06 levels in VASP, 4 runs (96 to 104 atoms): 196 to 276 s each on 16 vCPUs (AMD EPYC).", "r²SCAN optical spectrum in VASP, 4 runs (96 to 104 atoms): 477 to 644 s each on 16 vCPUs (AMD EPYC)."]}